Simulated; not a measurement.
{"formula": "SrC2", "space_group": "Immm", "property": "relaxed structure and formation energy", "method": {"name": "r²SCAN", "program": "dft", "known_error": "On alloys and other crystals with few anions or none in our tests, it missed measured formation enthalpies by 0.05 eV per atom and volumes by 1.5% on average. Its competing phases and elements may have used any of our builds. Put on one zero, their energies agreed within 0.13 meV per atom in nine of ten, but about one magnetic run in fifty ended in another state."}, "notes": ["A learned potential took the relaxation's first steps, and DFT finished it. No distortion of lower symmetry was looked for, except any that an order of spins or orbitals brings, so the crystal may be unstable against one.", "The hull is built from a list of measured and predicted phases of these elements, in the same method. Most of those were relaxed by a learned potential and then loosely by DFT, which in a few left the potential's cell as it was.", "The gap in r²SCAN is typically 20 to 30% too narrow, by our tests."], "values": {"formation_energy_eV_per_atom": -0.132, "energy_above_hull_meV_per_atom": 16, "cohesive_energy_eV_per_atom": 5.81, "band_gap_eV": 2.92, "gap_is_direct": false, "least_direct_gap_eV": 3.41, "density_g_per_cm3": 3.16, "volume_Å3_per_atom": 19.58, "magnetic_order": "none", "dimensions_of_bonding": 3, "is_polar": false, "nearest_neighbours_Å": {"C–C": 1.25, "Sr–C": 2.79}, "neighbours": {"Sr": "8 C (4 at 2.79 and 4 at 2.91 Å)", "C": "1 C at 1.25 Å and 4 Sr (2 at 2.79 and 2 at 2.91 Å)"}, "lowest_mixture_of_other_formulas": [{"formula": "Sr2C3", "space_group": "C2/m", "share_of_atoms": 0.741, "formation_energy_eV_per_atom": -0.172, "structure_is_from": "our own calculations"}, {"formula": "SrC6", "space_group": "P6_3/mmc", "share_of_atoms": 0.259, "formation_energy_eV_per_atom": -0.081, "structure_is_from": "the Materials Project"}], "energy_above_that_mixture_meV_per_atom": 16}, "measured": ["Measured on SrC2 (I4/mmm): density 3.285 g/cm³ (X-ray).", "Measured on SrC2 (I4/mmm): density 3.26 g/cm³ (X-ray density).", "Measured on SrC2 (tetragonal, I4/mmm): formation enthalpy -75 kJ/mol (298.15 K).", "Measured on SrC2 (I4/mmm): formation enthalpy -18 kcal/mol (298 K).", "Measured on SrC2 (I4/mmm): volume 19.09 Å³/atom (diffraction)."], "structure": {"cell": {"a": 4.078, "b": 5.068, "c": 5.685}, "sites": [["Sr", "2a", 0, 0, 0], ["C", "4h", 0, 0.1234, 0.5]], "relaxed_in": "r²SCAN", "before_relaxation": {"source": "a calculated one from the Alexandria database", "space_group": "Immm", "cell": {"a": 4.088, "b": 5.092, "c": 5.716}, "sites": [["Sr", "2a", 0, 0, 0], ["C", "4h", 0, 0.1238, 0.5]]}}, "notes_on_the_results": {"notes": ["Through its 8 C, Sr shares edges with 12 Sr.", "The formation energy is relative to fcc Sr (ferromagnetic in r²SCAN, unlike the real metal; the moments lower that metal by about 8 meV per Sr atom) and graphite.", "Another structure of this formula, one from the Materials Project in space group C2/c, lies 9 meV per atom below the crystal. That structure has a formation energy of −0.141 eV per atom and 19.3 Å³ per atom, and is listed with 6 atoms in its primitive cell. On its own mesh of k-points, that structure's gap is 2.6 eV in r²SCAN. The Materials Project or the COD lists a sample in that space group.", "No moments survive from a start with parallel spins.", "The band gap is indirect, from a point near k = (0, 0.54, 0.02) to Γ. The least direct gap lies at Γ. Here k is in the reciprocal axes of the conventional cell."]}, "run_times": {"relaxation_and_ground_state": ["The learned potential PET-MAD, first guess at the structure, which DFT may not use (3 atoms): 12 s on 4 vCPUs (AMD EPYC).", "r²SCAN single point, 2 runs (3 atoms): 5 s (144 k-points, spin-polarised) and 6 s (9×9×9 k-mesh) on 4 vCPUs (AMD EPYC).", "r²SCAN relaxation (3 atoms, 144 k-points, 5 steps): 7 s on 4 vCPUs (AMD EPYC).", "r²SCAN single point with band energies, 3 runs (3 atoms, 144 k-points): from 4 s (bands at 22 k-points) to 6 s (bands at 25 k-points) on 4 vCPUs (AMD EPYC), summing to 15 s.", "Together these used 3.0 vCPU-minutes."]}}